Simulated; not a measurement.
{"formula": "MnFeGa", "space_group": "I4mm", "property": "magnetic moments under pressure", "method": {"name": "r²SCAN, from cells of slightly less and more volume with the shape and atoms relaxed, at 0 K", "program": "dft", "known_error": "In our tests of r²SCAN on three strongly magnetic metals, the net moment's fall with pressure was within 12% of the measured one in two of them, but three times too small in YFe₂, and in 29 crystals whose d ln m/d ln V was 1 or more, another meta-GGA found no magnetic order in half, and typically differed by a factor of two in the rest."}, "notes": ["r²SCAN can give V, Cr or Mn moments that are too large, or that the real metal lacks, and may then make it far too soft. In one test, on ten metals in which a third or more of the atoms were of those elements and had at least 1 μB, three bulk moduli were 24 to 43% below the measured ones, and the rest within 18%.", "The remaining notes are on the crystal's structure and ground state.", "r²SCAN puts the magnetic metals Cr, Fe and Co too low in energy beside many of their compounds, so one that has been made can seem unstable, most of all where that element is among its competing phases.", "r²SCAN can give a metal moments that are too large, or that the real one lacks, and can choose the wrong order.", "r²SCAN's large moments on Mn made several metals' volumes over 5% too large in our tests."], "caution": "Some of these results are doubtful; see the notes after them.", "structure": {"cell": {"a": 3.067, "c": 8.495}, "sites": [["Mn", "2a", 0, 0, 0], ["Fe", "2a", 0, 0, 0.3345], ["Ga", "2a", 0, 0, 0.6767]], "relaxed_in": "r²SCAN", "starting_structure": "a calculated one from the Alexandria database"}, "values": {"log_moment_slope_with_log_volume": 0.81, "hydrostatic_bulk_modulus_GPa": 106}, "ground_state": {"method": "r²SCAN", "program": "dft", "energy_above_hull_meV_per_atom": 98, "magnetic_order": "ferromagnetic"}, "notes_on_the_results": {"notes": ["With 2% less and more volume (steps of 0.02 in ln V), and the shape and atoms relaxed, in the same magnetic order, the pressure changes by +2.16 and −2.10 GPa, which is a bulk modulus of 106 GPa. Each 1% of volume changes a by 0.27% and c by 0.45%.", "The integral of the spin density's size, which is 2.23 μB per atom, changes by −1.76% when squeezed and by +1.49% when stretched, so d ln m/d ln V is 0.81. The net moment changes by −0.111 and +0.089 μB per formula unit.", "Its elastic constants didn't settle whether the structure is mechanically stable, and these results are for it with its symmetry kept.", "The remaining notes are on the crystal's structure and ground state.", "The crystal's relaxation moved far from the starting structure.", "Another structure of this formula, one from OQMD in space group Pnma, lies 86 meV per atom below the crystal."]}, "run_times": {"this_property": ["r²SCAN relaxation in a fixed cell, 7 runs (3 atoms, 5,400 k-points, spin-polarised): from 15 s to 25 s (both of those: 1 step) on 16 vCPUs (AMD EPYC), summing to 2.5 min."]}}